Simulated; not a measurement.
{"formula": "Hf3AlCN", "space_group": "P-3m1", "property": "relaxed structure and formation energy", "method": {"name": "r²SCAN", "program": "dft", "known_error": "On alloys and other crystals with few anions or none in our tests, it missed measured formation enthalpies by 0.05 eV per atom and volumes by 1.5% on average. Its competing phases and elements may have used any of our builds. Put on one zero, their energies agreed within 0.13 meV per atom in nine of ten, but about one magnetic run in fifty ended in another state."}, "notes": ["A learned potential took the relaxation's first steps, and DFT finished it. No distortion of lower symmetry was looked for, except any that an order of spins or orbitals brings, so the crystal may be unstable against one.", "The values with spin–orbit coupling rest on a further run, with no atom moved. All the others leave it out.", "The hull is built from a list of measured and predicted phases of these elements, in the same method. Most of those were relaxed by a learned potential and then loosely by DFT, which in a few left the potential's cell as it was.", "In our tests the cohesive energies of 22 transition metals missed by 0.4 eV per atom on average, and a compound carries its elements' errors in proportion.", "The states at the Fermi level are averaged over about 0.1 eV.", "A label such as Hf1 counts that element's sites, in the structure's order.", "Our list of phases has no other structure of this formula, so none was compared."], "structure": {"cell": {"a": 3.238, "c": 19.482}, "sites": [["Hf", "1a", 0, 0, 0], ["Hf", "1b", 0, 0, 0.5], ["Hf", "2d", "1/3", "2/3", 0.1319], ["Hf", "2d", "1/3", "2/3", 0.3675], ["Al", "2c", 0, 0, 0.2474], ["C", "2d", "1/3", "2/3", 0.5713], ["N", "2d", "1/3", "2/3", 0.9347]], "relaxed_in": "r²SCAN", "before_relaxation": {"source": "a calculated one from the Open Quantum Materials Database", "space_group": "P-3m1", "cell": {"a": 3.242, "c": 19.494}, "sites": [["Hf", "1a", 0, 0, 0], ["Hf", "1b", 0, 0, 0.5], ["Hf", "2d", "1/3", "2/3", 0.1321], ["Hf", "2d", "1/3", "2/3", 0.3674], ["Al", "2c", 0, 0, 0.2478], ["C", "2d", "1/3", "2/3", 0.5713], ["N", "2d", "1/3", "2/3", 0.9339]]}}, "values": {"formation_energy_eV_per_atom": -1.139, "energy_above_hull_meV_per_atom": 65, "cohesive_energy_eV_per_atom": 6.99, "band_gap_eV": 0.0, "states_at_fermi_level_per_eV_per_atom": 0.33, "unenhanced_sommerfeld_coefficient_mJ_per_K2_per_mol_of_atoms": 0.79, "density_g_per_cm3": 11.05, "volume_Å3_per_atom": 14.74, "magnetic_order": "none", "formation_energy_with_spin_orbit_eV_per_atom": -1.14, "band_gap_with_spin_orbit_eV": 0.0, "states_at_fermi_level_with_spin_orbit_per_eV_per_atom": 0.34, "dimensions_of_bonding": 3, "is_polar": false, "nearest_neighbours_Å": {"Hf–C": 2.22, "Hf–N": 2.26, "Hf–Al": 2.93}, "neighbours": {"Hf1": "6 N at 2.26 Å and 12 Hf (6 at 3.18 and 6 at 3.24 Å) [HfN₆ octahedron]", "Hf2": "6 C at 2.33 Å and 12 Hf (6 at 3.19 and 6 at 3.24 Å) [HfC₆ octahedron]", "Hf3": "3 N at 2.28 Å, 3 Al at 2.93 Å and 9 Hf (3 at 3.18 and 6 at 3.24 Å)", "Hf4": "3 C at 2.22 Å, 3 Al at 3.00 Å and 9 Hf (3 at 3.19 and 6 at 3.24 Å)", "Al": "6 Hf (3 at 2.93 and 3 at 3.00 Å) and 6 Al at 3.24 Å [anticuboctahedron]", "C": "6 Hf (3 at 2.22 and 3 at 2.33 Å) [CHf₆ octahedron]", "N": "6 Hf (3 at 2.26 and 3 at 2.28 Å) [NHf₆ octahedron]"}, "lowest_mixture_of_other_formulas": [{"formula": "Hf2CN", "space_group": "I4_1/amd", "share_of_atoms": 0.5, "formation_energy_eV_per_atom": -1.568, "structure_is_from": "our own calculations"}, {"formula": "Hf6Al7", "space_group": "R-3m", "share_of_atoms": 0.271, "formation_energy_eV_per_atom": -0.489, "structure_is_from": "Alexandria"}, {"formula": "Hf3C2N", "space_group": "Immm", "share_of_atoms": 0.125, "formation_energy_eV_per_atom": -1.428, "structure_is_from": "Alexandria"}, {"formula": "Hf3AlN", "space_group": "Cmcm", "share_of_atoms": 0.104, "formation_energy_eV_per_atom": -1.051, "structure_is_from": "the Materials Project"}], "energy_above_that_mixture_meV_per_atom": 65}, "notes_on_the_results": {"notes": ["Through its 0 to 6 C and 0 to 6 N, each Hf shares edges with 3 to 12 Hf, and corners with 6 to 9 Hf (Hf–N/C–Hf 91 to 179°). That count leaves out Al.", "The formation energy is relative to hcp Hf, fcc Al, graphite and N₂ molecules.", "No lower state came from starting with parallel or opposed spins."]}, "run_times": {"relaxation_and_ground_state": ["The learned potential PET-MAD, first guess at the structure, which DFT may not use (12 atoms): 12 s on 4 vCPUs (Intel Xeon).", "r²SCAN single point, 9 runs (12 atoms): from 11 s (225 k-points, light settings) to 36 s (225 k-points, spin-polarised, light settings) on 4 vCPUs (AMD EPYC), summing to 2.8 min.", "r²SCAN single point, 3 runs (24 atoms, spin-polarised, light settings): from 13 s (121 k-points) to 34 s (144 k-points) on 16 vCPUs (AMD EPYC), summing to 80 s.", "r²SCAN relaxation (12 atoms, 288 k-points, 5 steps): 11 s on 16 vCPUs (AMD EPYC).", "r²SCAN single point with band energies (12 atoms, 288 k-points, bands at 172 k-points): 14 s on 16 vCPUs (AMD EPYC).", "r²SCAN single point with density of states (12 atoms, 144 k-points, 1,152-point k-mesh for the density of states): 12 s on 16 vCPUs (AMD EPYC).", "r²SCAN+SOC single point with density of states (12 atoms, 144 k-points, 1,152-point k-mesh for the density of states): 31 s on 16 vCPUs (AMD EPYC).", "Together these used 52 vCPU-minutes."]}}